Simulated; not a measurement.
{"what": "the F 1s, Ge 2p and O 1s XPS lines at a defect", "defect": "a dangling bond on Ge, backed by two Ge and one O", "passivant": "F", "place": "0.8 Å into the Ge from interface 1, Ge(001) under GeO₂", "stack": "GeO₂ on Ge(001)", "model": "The clean cell has 193 atoms and is 11.4 × 11.4 Å in the plane. It repeats 18 Å of Ge and 11 Å of amorphous GeO₂, with no vacuum. In the plane the Ge has r²SCAN's lattice constant (a = 5.677 Å). The film is one small, fully bonded network of about 3.6 g/cm³, which stands in for the glass. The channel's atoms with one, two and three bonds to O number 4, 4 and 0 at interface 1, and 1, 4 and 3 at interface 2. The cell is one of 48 networks that were annealed by switching bonds under a model of springs, with six H atoms on chosen sorts of site. The learned potential PET-MAD relaxed the lowest, and r²SCAN chose among eight for a low energy, a clean gap, a small field in the channel and a usual density. The cell was aged until 47 anneals and pushes with PET-MAD proposed nothing that r²SCAN put 0.01 eV lower. r²SCAN then relaxed its atoms and its period. A real interface has many local structures, and this is only one.", "method": "XPS binding energies by ΔSCF in VASP 6.6.1, with plane waves to 420 eV and PAW potentials, in the screened hybrid HSE06, the meta-GGA r²SCAN and the GGA PBEsol, each self-consistent. A binding energy is the total energy with one core electron taken from one atom, less the ground state's, with the atoms held. The valence electrons relax about the hole. The hole is spherical and has no spin, and the other core electrons are frozen, so there are no multiplets, spin–orbit splittings, satellites or widths. The structures were relaxed beforehand in our DFT code's HSE06. The runs have the one k-point (¼, ¼, ¼). The electron leaves the cell, and the hole's periodic images are removed by this study's own solution of Komsa and Pasquarello's model, with the layers' calculated optical permittivities. That leaves a lone hole at its nearest interface, with the thick layer on each side going on for ever, and with any layer of under 8.5 Å between them as it is. No layer has free carriers. The defect has the lowest form that a search found near its site, from starts that were built by rule or proposed by learned potentials. It's named as it was built, and its bonds show what it became. Only a few of the added and near atoms have a hole. Most near ones were picked for a bond to an added atom or for the largest change of their potential in our DFT code, so they aren't typical. Each charge has the spin that a search for lower electronic states found in our DFT code, and keeps it with the hole. Of the charges that stayed at the defect, those given are up to three that HSE06 has lowest as the Fermi level crosses the gap of Ge, with the one at its top, and the neutral one of a bare O vacancy. None under −4 was tried, and those over +4 only for some impurities and added protons. The defect's own images are removed by that model too, with static permittivities, and its cell is lined up with the clean stack at the far atoms. The PAW files are F, Ge_d_GW, H and O. VASP's warning from BRMIX comes once, as a charged cell's run starts from neutral atoms' densities, and is harmless there. Where mixing didn't settle, a run went on by direct minimisation, and any error from FEXCP is that first try's.", "known_errors": "Against measurements, this study's HSE06 values (r²SCAN's at metals) were off on average by 0.32 eV (28.4%) in 55 shifts of atoms at interfaces or defects (with the right sign in 50 of the 51 of 0.3 eV or more), 0.33 eV (12.1%) in 16 shifts between layers (with the right sign in 16 of the 16 of 0.3 eV or more) and 0.42 eV (42% of a typical shift of 1 eV) in 38 lines counted from another element's or from a metal's Fermi level. Our marks are 25% with nine right signs in ten for each of the first two groups, and 0.5 eV for the third. By those, the first misses. Without GeO₂'s values, whose miss led us to change Ge's PAW file, the first group was 0.29 eV (26.6%) off, and the first misses. 49 more measured values have no calculated one. A measured peak's assignment to a bonding is itself often inferred, and some were measured on another shell, as Ga's and Ge's 3d. Of the shifts in the first two groups, Ge's 5 were 0.70 eV (39%) off, too small; O's 12 were 0.50 eV (32.1%) off. As a test of the frozen core, HSE06's shifts between gas molecules were set against all-electron ΔSCF in PySCF: F 1s was, on average over 9 shifts, 0.05 eV (3%) off, mostly too large; Ge 2p was, on average over 4 shifts, 0.04 eV (1%) too large; O 1s was, on average over 15 shifts, 0.02 eV (1%) off. In r²SCAN, a cell of twice the area moved six shifts in three clean stacks by up to 0.04 eV (4% of a shift of 1 eV), and a 4 × 4 mesh of k-points by up to 0.01. A shift between two layers includes this model's interface dipole. Its error can only be judged from the band offsets, which have the functional's own error too. In our DFT code's HSE06 its barrier for holes from Ge into amorphous GeO₂, as a mean over its interfaces, is 0.64 eV (16%) under the median of 3 laboratories' measurements, which span 0.9 eV. Over this study's defects the size checks average 0.02, 0.03 and 0.07 eV at charges 0, ±1 and ±2 (about 9, 3 and 6% of the initial-state changes), though far-reaching forms have none. At ±3 and ±4, where few have one, the correction for the defect's images averages 0.4 eV (25%). No higher charge has one, so those are the least sure. ", "notes": ["A hole and its periodic images can pull an empty level under the filled ones, and the lowest state then has electrons in that level, which sudden photoemission need not put there. Where that happened or was likely, or the run didn't settle, the value is instead that of the state which direct minimisation reaches from the ground state's orbitals, with no empty bands, of which VASP warns. That is so in HSE06 and r²SCAN for Ge125 in the clean stack, and in PBEsol for Ge124 in the clean stack and O166 in the clean stack.", "No value is given where the hole pulls an empty level under the filled ones, and draws electrons into it, which sudden photoemission need not do. That is so in PBEsol for Ge125 in the clean stack."], "conventions": "A shift is positive where the binding energy is higher, and counts from a layer's mean line in the clean stack: Ge 2p from that of the Ge and O 1s from that of the amorphous GeO₂. A mean line is that of the layer's regular inner atoms, with their mean initial state and the mean screening of up to three of them. A shift's initial-state part is that of the core's Kohn–Sham level in the ground state, and its final-state part is the rest, which comes from how the hole is screened. Each binding energy is calculated as a difference from the same line in a gas, and put on an absolute scale by the measured F 1s at 694.23 eV in HF (as given in Huang, J. Chem. Theory Comput., 20, 7990, 2024) and O 1s at 539.9 eV in H₂O (as given in Huang, J. Chem. Theory Comput., 20, 7990, 2024). A shift uses no measured value. The valence edge of Ge is its bulk's, at the layer's middle in the clean stack, in each functional's own bands, and a crystal's includes spin–orbit coupling. Its distance from this cell's last filled level is our DFT code's, with r²SCAN's for PBEsol. A measurement from the Fermi level is higher by that level's height over the edge. An IAO charge is an atom's charge in our DFT code's intrinsic atomic orbitals, in HSE06, without the hole. Atoms keep their numbers in the clean stack. A depth counts from the plane that divides two layers, which an interface's own atoms can lie on either side of. Both interfaces are Ge(001) under GeO₂. Added atoms follow the last. A change is an atom's binding energy with the defect, less its own in the clean stack. Places in Å count from the defect's centre, with z across the layers.", "mean_lines_of_the_clean_stack": [{"line": "Ge 2p", "layer": "Ge", "inner_atoms": 65, "of_which_a_hole_counts_in_the_mean": 1, "shift_eV": "the zero", "Ge 2p binding energy from the valence edge of Ge, less that of gaseous GeH₄ from the vacuum, eV": {"HSE06": -7.53, "r²SCAN": -7.45, "PBEsol": -7.22}, "standard_deviation_of_their_initial_state_shifts_in_PBEsol_eV": 0.04, "slope_of_the_layer's_initial_state_shifts_along_z_in_PBEsol_eV_per_nm": -0.03, "part of the line that is screening by the other layers, in the continuum model, eV": 0.02}, {"line": "Ge 2p", "layer": "amorphous GeO₂", "inner_atoms": 11, "of_which_a_hole_counts_in_the_mean": 3, "shift_eV": {"HSE06": 2.38, "r²SCAN": 2.33, "PBEsol": 2.14}, "Ge 2p binding energy from the valence edge of Ge, less that of gaseous GeH₄ from the vacuum, eV": {"HSE06": -5.15, "r²SCAN": -5.12, "PBEsol": -5.09}, "standard_deviation_of_their_initial_state_shifts_in_PBEsol_eV": 0.16, "slope_of_the_layer's_initial_state_shifts_along_z_in_PBEsol_eV_per_nm": -0.06, "part of the line that is screening by the other layers, in the continuum model, eV": -0.22}, {"line": "O 1s", "layer": "amorphous GeO₂", "inner_atoms": 24, "of_which_a_hole_counts_in_the_mean": 3, "shift_eV": "the zero", "O 1s binding energy from the valence edge of Ge, eV": {"HSE06": 531.34, "r²SCAN": 531.52, "PBEsol": 531.73}, "standard_deviation_of_their_initial_state_shifts_in_PBEsol_eV": 0.15, "slope_of_the_layer's_initial_state_shifts_along_z_in_PBEsol_eV_per_nm": -0.06, "part of the line that is screening by the other layers, in the continuum model, eV": -0.24}], "the_same_atoms_in_the_clean_stack": [{"atom": "Ge91", "place": "0.9 Å into the Ge from interface 1", "bonds_angstrom": {"H99": 1.51, "O165": 1.763, "Ge81": 2.432, "Ge88": 2.454}, "iao_charge": 0.62, "Ge 2p shift, eV": {"HSE06": 0.37, "r²SCAN": 0.38, "PBEsol": 0.31}, "parts_of_PBEsol's_shift_eV": {"initial_state": -0.18, "final_state": 0.49}}, {"atom": "O148", "place": "2.7 Å into the amorphous GeO₂ from interface 1", "bonds_angstrom": {"Ge115": 1.733, "Ge117": 1.737}, "bond_angles_degrees": [154], "iao_charge": -0.85, "O 1s shift, eV": {"HSE06": -0.06, "r²SCAN": -0.05, "PBEsol": -0.05}, "parts_of_PBEsol's_shift_eV": {"initial_state": -0.03, "final_state": -0.02}}], "with_the_defect": [{"charge": "0", "net_spin_moment_mu_B": 0, "Fermi levels at which our DFT code's HSE06 has it lowest of the charges that stayed at the defect, in eV over the valence edge of Ge where that layer comes nearest, in a gap of 0.67 eV": [0.0, 0.67], "place": "0.1 Å into the Ge from interface 1", "new_bonds_angstrom": {"Ge91–F194": 1.73}, "atoms_with_a_hole": [{"atom": "F194", "which": "added", "place": "0.7 Å into the amorphous GeO₂ from interface 1", "bonds_angstrom": {"Ge91": 1.734}, "iao_charge": -0.51, "F 1s binding energy from the valence edge of Ge, eV": {"HSE06": 683.91, "r²SCAN": 684.17, "PBEsol": 684.31}}, {"atom": "Ge91", "which": "bonded to the added F", "place": "0.9 Å into the Ge from interface 1", "bonds_angstrom": {"F194": 1.734, "O165": 1.744, "Ge81": 2.434, "Ge88": 2.467}, "iao_charge": 1.0, "Ge 2p shift, eV": {"HSE06": 0.95, "r²SCAN": 0.92, "PBEsol": 0.78}, "parts_of_PBEsol's_shift_eV": {"initial_state": 0.12, "final_state": 0.66}, "change_eV": {"HSE06": 0.58, "r²SCAN": 0.54, "PBEsol": 0.47}, "parts_of_PBEsol's_change_eV": {"initial_state": 0.3, "final_state": 0.17}}, {"atom": "O148", "which": "3.6 Å from the defect's centre", "place": "2.9 Å into the amorphous GeO₂ from interface 1", "bonds_angstrom": {"Ge115": 1.723, "Ge117": 1.728}, "bond_angles_degrees": [158], "iao_charge": -0.85, "O 1s shift, eV": {"HSE06": -0.2, "r²SCAN": -0.18, "PBEsol": -0.17}, "parts_of_PBEsol's_shift_eV": {"initial_state": -0.21, "final_state": 0.04}, "change_eV": {"HSE06": -0.15, "r²SCAN": -0.13, "PBEsol": -0.13}, "parts_of_PBEsol's_change_eV": {"initial_state": -0.18, "final_state": 0.05}}], "near_atoms_angstrom": {"F194": [0.34, 0.06, 0.79], "Ge91": [-0.34, -0.06, -0.79], "O165": [-1.68, -1.12, -0.42], "Ge81": [1.35, -1.19, -2.14], "O156": [-1.0, 2.28, 1.57], "O145": [1.82, 2.19, 0.88], "Ge88": [-1.5, 1.73, -2.03], "O187": [-1.9, -1.4, 2.5], "Ge126": [0.64, 2.67, 2.09], "O148": [0.94, -1.57, 3.07], "O158": [2.21, -2.8, 0.8], "Ge94": [-2.77, -2.42, -0.88], "Ge90": [3.03, -2.26, -0.67], "Ge117": [-0.66, -1.45, 3.72], "Ge115": [2.36, -2.33, 2.48], "Ge73": [-0.09, -2.6, -3.55], "O147": [0.88, 2.21, 3.75], "Ge80": [-2.97, 0.32, -3.44], "O137": [-0.81, 0.08, 4.51]}, "PBEsol's initial-state changes of the near atoms' lines, with no hole, eV": {"Ge91 2p": 0.3, "O165 1s": 0.06, "Ge81 2p": 0.09, "O156 1s": -0.1, "O145 1s": -0.18, "Ge88 2p": 0.09, "O187 1s": -0.05, "Ge126 2p": -0.08, "O148 1s": -0.18, "O158 1s": 0.01, "Ge94 2p": 0.03, "Ge90 2p": 0.04, "Ge117 2p": -0.1, "Ge115 2p": -0.09, "Ge73 2p": 0.03, "O147 1s": -0.1, "Ge80 2p": 0.04, "O137 1s": -0.03}}], "agreement_of_the_functionals_on_the_changes": {"margin": 0.1, "all methods": {"on_each_atom's_sign": {"agree": 2, "disagree": 0}, "on_each_pair's_order": {"agree": 1, "disagree": 0}}, "r²SCAN against HSE06": {"on_each_atom's_sign": {"agree": 2, "disagree": 0}, "on_each_pair's_order": {"agree": 1, "disagree": 0}, "mean_difference": -0.01, "mean_absolute_difference_as_percent_of_the_mean_size": 8.2, "mean_absolute_difference_in_changes_between_atoms_as_percent_of_their_mean_size": 8.2}, "PBEsol against HSE06": {"on_each_atom's_sign": {"agree": 2, "disagree": 0}, "on_each_pair's_order": {"agree": 1, "disagree": 0}, "mean_difference": -0.045, "mean_absolute_difference_as_percent_of_the_mean_size": 17.8, "mean_absolute_difference_in_changes_between_atoms_as_percent_of_their_mean_size": 17.8}}, "median minutes for one hole on 32 CPUs, with each functional starting from the last one's orbitals": {"PBEsol": 7.2, "r²SCAN": 10.9, "HSE06": 66.6}, "run_times": ["single points of the ground state in VASP, in PBEsol, then r²SCAN, then HSE06, 2 runs (193 atoms): 4,268 to 6,441 s each on 32 vCPUs (AMD EPYC, Intel Xeon).", "single points with a core hole in VASP, in PBEsol, then r²SCAN, then HSE06, 12 runs (193 atoms): 3,082 to 19,117 s each on 32 vCPUs (AMD EPYC, Intel Xeon).", "single points in VASP, with no result as it passed its time limit: 43,204 s on 32 vCPUs (AMD EPYC).", "single points with a core hole and no empty bands in VASP, from PBEsol's ground state, in PBEsol, then r²SCAN, then HSE06, 2 runs (193 atoms): 17,667 to 20,409 s each on 32 vCPUs (AMD EPYC).", "single points with a core hole and no empty bands in VASP, from PBEsol's ground state, in PBEsol, 2 runs (193 atoms): 688 to 823 s each on 32 vCPUs (AMD EPYC)."]}